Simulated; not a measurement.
{"formula": "Tl2GeIBrCl2", "space_group": "I4mm", "property": "electric field gradients and quadrupole couplings", "method": {"name": "r²SCAN+rVV10", "program": "dft", "known_error": "In our tests on 74 crystals, 83 quadrupole couplings of various elements lay typically 10% from the measured ones, and within 25% four times in five, though small ones can be far off."}, "notes": ["The gradients are for atoms at rest. Vzz is the tensor's principal value of largest size. A coupling is the size of eQVzz/h, for the isotope's tabulated quadrupole moment Q (Stone, IAEA, INDC(NDS)-0833, 2021). A site's number counts its element's sites in the structure's order.", "Spin–orbit coupling is left out, which can move the gradients at and beside Tl and I. In our tests it moved some heavy elements' by next to nothing, and Bi's in Bi₂Se₃ by over half.", "We haven't compared a gradient at Tl1 and Tl2 with measurement, so the known error doesn't cover it.", "The remaining notes are on the crystal's structure and ground state.", "Without spin–orbit coupling, the gap in r²SCAN+rVV10 of a halide of Tl or Pb is typically about 10% too narrow."], "values": {"sites": {"Tl1": {"Vzz_1e21_V_per_m2": -10.0, "asymmetry": 0.0}, "Tl2": {"Vzz_1e21_V_per_m2": 1.21, "asymmetry": 0.0}, "Ge": {"Vzz_1e21_V_per_m2": -1.72, "asymmetry": 0.0, "isotope": "73Ge", "quadrupole_coupling_size_MHz": 8.16, "highest_NQR_line_MHz": 1.36}, "I": {"Vzz_1e21_V_per_m2": 14.3, "asymmetry": 0.0, "isotope": "127I", "quadrupole_coupling_size_MHz": 237, "highest_NQR_line_MHz": 71.2}, "Br": {"Vzz_1e21_V_per_m2": 19.3, "asymmetry": 0.0, "isotope": "79Br", "quadrupole_coupling_size_MHz": 144, "highest_NQR_line_MHz": 72.0}, "Cl": {"Vzz_1e21_V_per_m2": 11.8, "asymmetry": 0.12, "Vzz_axis": "at right angles to c (towards a neighbouring Ge)", "isotope": "35Cl", "quadrupole_coupling_size_MHz": 23.3, "highest_NQR_line_MHz": 11.7}}}, "structure": {"cell": {"a": 5.133, "c": 17.015}, "sites": [["Tl", "2a", 0, 0, 0], ["Tl", "2a", 0, 0, 0.2701], ["Ge", "2a", 0, 0, 0.6232], ["I", "2a", 0, 0, 0.804], ["Br", "2a", 0, 0, 0.4641], ["Cl", "4b", 0, 0.5, 0.1274]], "relaxed_in": "r²SCAN+rVV10", "starting_structure": "a calculated one from the Open Quantum Materials Database"}, "ground_state": {"method": "r²SCAN+rVV10", "program": "dft", "energy_above_hull_meV_per_atom": 30, "magnetic_order": "none"}, "notes_on_the_results": {"notes": ["Among the atoms of Cl, Vzz lies along 2 different directions.", "By Löwdin's projections, Cl's p orbital along the axis of Vzz holds 1.62 electrons, and the two across it 1.87 each on average. These counts move charge from anions to cations, so they compare only between sites with like neighbours, and to about 0.03 electron. In our tests such counts followed large changes of a gradient, but not always those of about 10%."]}, "run_times": {"this_property": ["r²SCAN+rVV10 single point with electric field gradients (7 atoms, 200 k-points): 30 s on 4 vCPUs (Intel Xeon).", "r²SCAN+rVV10 single point (7 atoms, 200 k-points): 28 s on 4 vCPUs (Intel Xeon).", "Together these used 3.9 vCPU-minutes."]}}